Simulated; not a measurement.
{"formula": "Ba6S5", "space_group": "C2/m", "property": "relaxed structure and formation energy", "method": {"name": "r²SCAN+rVV10", "program": "dft"}, "notes": ["A learned potential took the relaxation's first steps, and DFT finished it. No distortion of lower symmetry was looked for, except any that an order of spins or orbitals brings, so the crystal may be unstable against one.", "The hull is built from a list of measured and predicted phases of these elements, in the same method. Most of those were relaxed by a learned potential and then loosely by DFT, which in a few left the potential's cell as it was.", "The states at the Fermi level are averaged over about 0.1 eV.", "A label such as Ba1 counts that element's sites, in the structure's order.", "The formation energy is relative to bcc Ba and orthorhombic S₈.", "Our list of phases has no other structure of this formula, so none was compared."], "caution": "Some of these results are doubtful; see the notes after them.", "values": {"formation_energy_eV_per_atom": -2.197, "energy_above_hull_meV_per_atom": 29, "cohesive_energy_eV_per_atom": 4.81, "band_gap_eV": 0.0, "states_at_fermi_level_per_eV_per_atom": 0.37, "unenhanced_sommerfeld_coefficient_mJ_per_K2_per_mol_of_atoms": 0.88, "density_g_per_cm3": 4.21, "volume_Å3_per_atom": 35.27, "magnetic_order": "ferromagnetic", "kind_of_order_is_decided_in_this_method": false, "net_moment_μB_per_formula_unit": 0.92, "dimensions_of_bonding": 3, "is_polar": false, "nearest_neighbours_Å": {"Ba–S": 3.1}, "neighbours": {"Ba1": "5 S (1 at 3.10 and 4 at 3.18 Å) [BaS₅ square pyramid]", "Ba2": "5 S (1 at 3.12, 2 at 3.18 and 2 at 3.20 Å) [BaS₅ square pyramid]", "S1": "6 Ba (2 at 3.10 and 4 at 3.20 Å)", "S2": "6 Ba (2 at 3.12, 2 at 3.18 and 2 at 3.20 Å)", "S3": "6 Ba at 3.18 Å"}, "lowest_mixture_of_other_formulas": [{"formula": "BaS", "space_group": "Fm-3m", "share_of_atoms": 0.909, "formation_energy_eV_per_atom": -2.448, "structure_is_from": "the Materials Project"}, {"formula": "Ba", "share_of_atoms": 0.091}], "energy_above_that_mixture_meV_per_atom": 29}, "structure": {"cell": {"a": 7.805, "b": 13.518, "c": 7.802, "beta": 109.51}, "sites": [["Ba", "4i", 0.2431, 0, 0.756], ["Ba", "8j", 0.244, 0.1712, 0.2459], ["S", "2a", 0, 0, 0], ["S", "4g", 0, 0.334, 0], ["S", "4h", 0, 0.1666, 0.5]], "relaxed_in": "r²SCAN+rVV10", "before_relaxation": {"source": "a calculated one from the Alexandria database", "space_group": "C2/m", "cell": {"a": 7.894, "b": 13.669, "c": 7.896, "beta": 109.52}, "sites": [["Ba", "4i", 0.2419, 0, 0.7573], ["Ba", "8j", 0.2432, 0.1719, 0.2458], ["S", "2a", 0, 0, 0], ["S", "4g", 0, 0.334, 0], ["S", "4h", 0, 0.1666, 0.5]]}}, "notes_on_the_results": {"notes": ["Through its 5 S, each Ba shares edges with 8 Ba, and corners with 9 Ba (Ba–S–Ba 93 to 180°).", "The relaxed crystal is itself among the listed phases, one from Alexandria.", "The magnetic order is undecided, since a rougher run with opposed spins, which are slight within the atomic spheres, ended near or below parallel spins and wasn't followed up. DFT often gives a metal weak moments that the real one lacks, so this one's may not be real."], "on_the_method": {"known_error": "On compounds with a large volume per atom in our tests, it missed measured formation enthalpies by 0.06 eV per atom and volumes by 1.7% on average. Its competing phases and elements may have used any of our builds. Put on one zero, their energies agreed within 0.13 meV per atom in nine of ten, but about one magnetic run in fifty ended in another state."}}, "run_times": {"relaxation_and_ground_state": ["The learned potential PET-MAD, first guess at the structure, which DFT may not use (11 atoms): 10 s on 4 vCPUs (AMD EPYC).", "r²SCAN+rVV10 single point (11 atoms, 3×3×3 k-mesh, spin-polarised): 10 s on 4 vCPUs (AMD EPYC).", "r²SCAN+rVV10 single point, 9 runs (light settings): from 7 s (11 atoms, 5×5×5 k-mesh) to 27 s (11 atoms, 5×5×5 k-mesh, spin-polarised) on 16 vCPUs (AMD EPYC), summing to 2.1 min.", "r²SCAN+rVV10 relaxation, 4 runs (11 atoms): from 17 s (252 k-points, 3 steps) to 25 s (294 k-points, spin-polarised, 2 steps) on 16 vCPUs (AMD EPYC), summing to 81 s.", "r²SCAN+rVV10 single point with band energies (11 atoms, 294 k-points, bands at 189 k-points, spin-polarised): 43 s on 16 vCPUs (AMD EPYC).", "Together these used 69 vCPU-minutes."]}}